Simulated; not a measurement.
{"property": "capture of carriers at a defect's level", "host": "β-Si₃N₄", "formula": "Si3N4", "space_group": "P6_3/m", "defect": "O on a site of N next to P on a site of Si", "symbol": "O_N–P_Si", "level": "(+1/0)", "lies_on": "site 1 of N's 2 kinds (3 Si at a mean 1.73 Å in the crystal)", "series": ["Capture at the levels of O_N–P_Si in β-Si₃N₄", "Capture at the (+1/0) level of O_N in β-Si₃N₄, alone and with a neighbouring defect", "Capture at the (+1/0) level of P_Si in β-Si₃N₄, alone and with a neighbouring defect"], "method": "Every value is calculated by DFT, and not measured, in our plane-wave PAW DFT code. Each is under its method's name: the screened hybrid HSE06; DD-r²SCAN, which is r²SCAN with a share of 1/ε∞ = 0.248 of unscreened exact exchange; the middle-range hybrid HISS; or plain r²SCAN, whose gap is too narrow. The cell has 168 sites, on r²SCAN's lattice, with one mean-value k-point and smooth cutoffs centred on 510 eV (HSE06 and HISS) and 540 eV (DD-r²SCAN and r²SCAN). Each charge's start came from a search of many sites, shapes and spins in r²SCAN and HSE06, on an earlier build. HSE06 relaxed those starts. To find two states that a downhill path joins, one charge's structure is then given the other charge and relaxed. Each method relaxed both states at those spins, and followed each along the line through the minima, with closed shells kept unpolarised. Lower electronic states were searched for at both minima's structures, and not at the other points. The points take a looser SCF tolerance than the default, which moved a test's energy by under 0.2 meV. Where the carrier leaves its orbital on the defect, the difference of the two curves is extended as a straight line. Levels have Kumagai and Oba's correction (Phys. Rev. B 89, 195205), and count from that method's own band edges. The ions beyond the cell are added, as a second vibration that a point charge displaces, to the relaxation energies, Huang–Rhys factors, light, barriers and cross-sections. Cross-sections follow Alkauskas, Yan and Van de Walle (Phys. Rev. B 90, 075202), on each method's anharmonic curves. All take HSE06's electron–phonon coupling with the bands within 26 meV of the edge, uncorrected for the cell's charge, and a point charge's Sommerfeld factor at HSE06's harmonic mean mass. That analysis is by our own code. There is no spin–orbit coupling, dispersion term, vibrational entropy or narrowing of the gap by vibrations.", "lab_check": {"result": "This kind missed most of the marks that were set before it was compared with measurements. Only its levels passed. The figures are HSE06's, mostly for Si, Ge and GaN, and no gate oxide or silicon nitride was checked.", "levels": "Passed in HSE06 and DD-r²SCAN, and missed in the other two. 55 of 57 were found, and missed by 0.13 eV on average (10% of the gap), and by up to 0.67. DD-r²SCAN's missed by 0.13, HISS's by 0.18 and r²SCAN's by 0.28. Differences within a host missed by 0.14 eV, which is 90% of their mean size, though those over 0.2 eV had the right sign in 93% of pairs. The only three in oxides (Ga₂O₃ and ZnO) were all about 0.4 eV too shallow (34 to 71% of their depth). HSE06's gaps of GaN and AlN are 8% too narrow, and the other hybrids' 5 to 16% too wide. Oxides' gaps may be further off.", "relaxation_energies": "Missed. 20 were too large by 0.17 eV on average (53% of the measured mean), as an offset and not a factor, and the other hybrids' were larger still. In GaN about 0.07 eV of that comes from how the measured ones are defined. Changes within a host were good to 28%, and those over 0.1 eV had the right sign in 96% of pairs. Ten phonon energies were 37% too low, largely as they leave out the ions beyond the cell.", "light": "Missed. All 16 energies were too low, by 0.45 eV on average (17%; DD-r²SCAN's missed by 12% and HISS's by 11%) and by up to 1.3 in ZnO, though changes over 0.2 eV within a host all had the right sign. Ten widths in GaN were within 11% on average, but their order was unreliable.", "cross_sections": "Missed badly. 30 of 44 got a value. The 16 that release under three times their relaxation energy were off by a median factor of 10, and by up to 10⁵. The other 14 were off by a median factor of about 6,000, and by up to 10¹⁰ or more, nearly all too low, as were all 7 at attractive centres.", "barriers": "Missed. The cross-sections' own had a value for only 11, which missed by 0.02 eV on average, or as much as their size. Of the 16 classical barriers on the curves, 8 were under 0.1 eV, and the rest were 0.12 to 2.3 eV. So a high barrier or a small cross-section here doesn't show that the real capture is slow."}, "known_error": "A random sample, of 69 levels of 25 defects, was repeated in HSE06 in a cell about twice as large, at one k-point. In gaps over 2 eV the levels moved by 0.3% of the gap on average, the relaxation energies by 1.5% of their mean and the barriers by 5% of theirs. In narrower gaps those were 1.3%, 7% and 27%, the last mostly in a few cases. Cross-sections typically moved under twofold, but at worst by over 10⁵ (in Ge). By the later, fuller set of those repeats, about one in nine distances between the minima, and one in seven Huang–Rhys factors, moved by 10% or more. Searching 26 crossings in all coordinates changed their barriers by about 20% of their mean, and lowered 5 by over 0.1 eV. In a small cell, VASP's HSE06 repeated 172 sums of the two relaxation energies to 0.3% of their mean in the wider gaps, and to 0.5% in the narrower. In one more it ended in another electronic state, and was 55% higher. A barrier that rests on an extended curve is rough. Searching 61 defects again, with three times the random moves, found a lower state at 7 of their 183 stable charges (4%).", "definitions": "Q is the mass-weighted distance along the straight line from the higher charge's minimum (x = 0) to the lower's (x = 1). A charge's relaxation energy is its energy at the other's structure above its own minimum. Its phonon energy is from the cell's curvature along Q about that minimum, and its Huang–Rhys factor counts the phonons in its relaxation. A barrier on the curves is the least classical energy at which the two states meet, with the carrier at its band's edge. Tunnelling or a crossing off the line can make a real activation energy far lower, and a repulsive centre's field adds to it. Marcus's is (released − λ)²/4λ, for the mean relaxation energy λ, where the two are within twofold. A capture is inverted if it releases more than the final charge's relaxation energy. Light's energies are vertical ones, between the level and that band's edge. They're given where they lie in the gap and both charges keep the carrier on the defect, and don't show that it glows. A width is at half height, for a Gaussian. It takes one vibration along the line for all those in the cell, and so is narrower than they would give wherever soft and stiff ones both take part. A cross-section is for direct capture by many phonons alone, into one final structure, and is the coefficient over √(3kT/m), with the density-of-states mass. It leaves out capture through excited or hydrogen-like states, other vibrations, Auger capture and light, so a real one can be far larger. The carrier is taken to be in its band, though many oxides trap holes by themselves. A host's atom between the sites, with an empty site beside it, has sometimes just swung aside by about 1 Å, with its bonds whole. A small v is a vacancy.", "notes_with_values_in_HSE06_unless_they_name_another_method": ["Some of these results are doubtful; see the notes after them."], "band_gap_eV": {"HSE06": 5.77, "DD-r²SCAN": 6.95, "HISS": 6.62, "r²SCAN": 4.99}, "level_above_valence_band_eV": {"HSE06": 1.57, "DD-r²SCAN": 2.22, "HISS": 2.14, "r²SCAN": 1.01}, "distance_between_the_minima_u½Å": {"HSE06": 1.91, "DD-r²SCAN": 1.93, "HISS": 1.93, "r²SCAN": 1.9}, "longest_move_of_an_atom_Å": {"HSE06": 0.31, "DD-r²SCAN": 0.31, "HISS": 0.31, "r²SCAN": 0.31}, "part_of_each_relaxation_energy_from_ions_beyond_the_cell_eV": 0.21, "states": [{"charge": 1, "net_spin_μB": 1, "structure_in_HSE06": "One P lies between the sites, with 3 N at 1.64 to 1.66 Å. One O lies on a 3-fold site of N, with 2 Si at 1.64 Å. A 4-fold site of Si is empty, 1.11 Å from the P and 1.93 Å from the O. Those two atoms are 3.04 Å apart.", "relaxation_energy_eV": {"HSE06": 1.19, "DD-r²SCAN": 1.28, "HISS": 1.33, "r²SCAN": 1.11}, "phonon_energy_meV": {"HSE06": 48, "DD-r²SCAN": 50, "HISS": 50, "r²SCAN": 47}, "Huang_Rhys_factor": {"HSE06": 22.0, "DD-r²SCAN": 23.0, "HISS": 24.0, "r²SCAN": 21.0}}, {"charge": 0, "net_spin_μB": 0, "structure_in_HSE06": "One P lies between the sites, with 3 N at 1.72 to 1.77 Å. One O lies on a 3-fold site of N, with 2 Si at 1.63 to 1.64 Å. A 4-fold site of Si is empty, 1.41 Å from the P and 1.95 Å from the O. Those two atoms are 3.35 Å apart.", "relaxation_energy_eV": {"HSE06": 1.42, "DD-r²SCAN": 1.5, "HISS": 1.53, "r²SCAN": 1.38}, "phonon_energy_meV": {"HSE06": 53, "DD-r²SCAN": 54, "HISS": 55, "r²SCAN": 52}, "Huang_Rhys_factor": {"HSE06": 24.0, "DD-r²SCAN": 25.0, "HISS": 26.0, "r²SCAN": 24.0}}], "electron_capture": {"reaction": "O_N–P_Si(+1) + e⁻ → O_N–P_Si(0)", "centre": "attractive", "energy_released_eV": {"HSE06": 4.2, "DD-r²SCAN": 4.73, "HISS": 4.48, "r²SCAN": 3.98}, "barrier_rests_on_an_extended_curve_in": "HSE06, DD-r²SCAN, HISS and r²SCAN", "Marcus's_barrier_eV": {"HSE06": 1.6, "DD-r²SCAN": 2.01, "HISS": 1.63, "r²SCAN": 1.5}, "emitted_light_eV": {"HSE06": 2.78, "DD-r²SCAN": 3.23, "HISS": 2.95, "r²SCAN": 2.6}, "its_width_at_0_K_eV": {"HSE06": 0.71, "DD-r²SCAN": 0.74, "HISS": 0.74, "r²SCAN": 0.71}, "absorbed_light_that_frees_the_carrier_eV": {"HSE06": 5.4, "DD-r²SCAN": 6.01, "HISS": 5.81}, "doubts_on_the_cross_section": "An attractive centre often captures much faster through its hydrogen-like states.", "direct_multiphonon_cross_section_at_300_K_cm²": {"HSE06": 5.1e-23, "DD-r²SCAN": "under 1e-24", "HISS": 9.1e-24, "r²SCAN": 6.2e-22}, "in_HSE06": {"coupling_eV_per_u½Å": 0.11, "coupling_taken_at": "O_N–P_Si(0)", "Sommerfeld_factor_at_300_K": 14.0, "coefficient_at_300_K_cm³_per_s": 7.1e-16, "cross_section_cm²": {"150 K": 1.1e-23, "450 K": 5.2e-22}, "its_activation_energy_near_300_K_eV": 0.11}}, "hole_capture": {"reaction": "O_N–P_Si(0) + h⁺ → O_N–P_Si(+1)", "centre": "neutral", "energy_released_eV": {"HSE06": 1.57, "DD-r²SCAN": 2.22, "HISS": 2.14, "r²SCAN": 1.01}, "barrier_rests_on_an_extended_curve_in": "DD-r²SCAN", "barrier_on_the_curves_eV": {"HSE06": 0.04, "r²SCAN": 0.0}, "Marcus's_barrier_eV": {"HSE06": 0.01, "DD-r²SCAN": 0.12, "HISS": 0.09, "r²SCAN": 0.01}, "emitted_light_eV": {"HSE06": 0.37, "DD-r²SCAN": 0.94, "HISS": 0.82}, "its_width_at_0_K_eV": {"DD-r²SCAN": 0.63, "HISS": 0.65}, "absorbed_light_that_frees_the_carrier_eV": {"HSE06": 2.98, "DD-r²SCAN": 3.72, "HISS": 3.67, "r²SCAN": 2.39}, "direct_multiphonon_cross_section_at_300_K_cm²": {"HSE06": 8.6e-16, "DD-r²SCAN": 2.6e-17, "HISS": 7.9e-17, "r²SCAN": 1.7e-15}, "its_range_among_the_hybrids_in_decades": 1.5, "in_HSE06": {"coupling_eV_per_u½Å": 0.015, "coupling_taken_at": "O_N–P_Si(+1)", "Sommerfeld_factor_at_300_K": 1.0, "coefficient_at_300_K_cm³_per_s": 1e-08, "cross_section_cm²": {"150 K": 1.1e-15, "450 K": 7.7e-16}, "its_activation_energy_near_300_K_eV": -0.01}}, "agreement_between_methods": {"the_level_lies": {"in the gap's lower half": "HSE06, DD-r²SCAN, HISS and r²SCAN"}, "the_lower_barrier_on_the_curves_is": {"the hole's": "HSE06, DD-r²SCAN, HISS and r²SCAN"}, "the_electron's_capture_is": {"inverted": "HSE06, DD-r²SCAN, HISS and r²SCAN"}, "the_hole's_capture_is": {"inverted": "HSE06, DD-r²SCAN and HISS", "not inverted": "r²SCAN"}, "range_of_λ_among_the_hybrids_as_percent_of_its_mean": 9}, "atoms_in_HSE06": {"orbital_that_takes_the_carrier": "By Löwdin's projections at x = 0.5 and one k-point, which can make like atoms differ, it has 53% on P1 (mostly p), 12% on N1 (mostly p), 9% on N3 (mostly p) and 9% on N2 (mostly p), and 1% on the half of the atoms that is furthest from the defect.", "bonds_and_near_distances_that_change_most_Å_from_+1_to_0": ["N3–P1 1.659 → 1.766", "N2–P1 1.659 → 1.766", "N1–P1 1.643 → 1.722", "Si4–N3 1.788 → 1.749", "Si3–N2 1.788 → 1.749", "N3–Si5 1.784 → 1.747"], "columns": "atom | place at x = 0, in Å from the defect's middle | move to x = 1, in Å | moments at x = 0 and 1, in μB | Bader charges likewise", "nearest_atoms": ["P1 | 1.24 0.61 0.00 | 0.23 0.21 0.00 | 0.48 0.00 | 2.72 2.06", "O1 | -1.51 -0.68 0.00 | -0.01 -0.01 0.00 | 0.00 0.00 | -1.69 -1.68", "Si1 | -2.74 0.41 0.00 | 0.01 0.00 0.00 | 0.00 0.00 | 3.23 3.23", "N1 | 0.11 1.81 0.00 | -0.06 0.00 0.00 | 0.12 0.00 | -2.27 -2.30", "Si2 | -1.56 -2.33 0.00 | 0.00 0.00 0.00 | 0.00 0.00 | 3.23 3.23", "N2 | 1.22 -0.27 -1.40 | 0.03 0.03 0.01 | 0.09 0.00 | -2.26 -2.27", "N3 | 1.22 -0.27 1.40 | 0.03 0.03 -0.01 | 0.09 0.00 | -2.26 -2.27", "N4 | 3.54 -0.62 0.00 | 0.05 -0.08 0.00 | 0.05 0.00 | -2.36 -2.37", "Si3 | 2.78 -1.14 -1.48 | -0.03 0.01 0.01 | 0.01 0.00 | 3.19 3.19", "Si4 | 2.78 -1.14 1.47 | -0.03 0.01 -0.01 | 0.01 0.00 | 3.19 3.19", "Si5 | 0.27 0.10 2.87 | 0.03 0.00 -0.05 | 0.01 0.00 | 3.19 3.18"]}, "curves_in_HSE06": {"columns": "x | Q in u½Å | the cell's energy in eV above its own minimum, of O_N–P_Si(+1) | of O_N–P_Si(0). Brackets mark a point that the curve leaves out, as one charge's electrons are changing their state there or before it, and a dash one that wasn't obtained.", "points": ["-1.80 | -3.45 | 2.355 | (6.164)", "-1.24 | -2.37 | 1.353 | (4.851)", "-0.78 | -1.50 | 0.584 | 3.475", "-0.37 | -0.71 | 0.137 | 2.200", "0.00 | 0.00 | 0.000 | 1.212", "0.25 | 0.48 | 0.063 | 0.692", "0.50 | 0.96 | 0.252 | 0.310", "0.75 | 1.44 | 0.564 | 0.078", "1.00 | 1.91 | 0.989 | 0.000", "1.34 | 2.56 | 1.707 | 0.138", "1.70 | 3.26 | (2.384) | 0.590", "2.09 | 4.01 | – | 1.381", "2.53 | 4.84 | – | 2.569"]}, "host_crystal": {"primitive_cell_Å": ["0.0000 0.0000 -2.9061", "3.8027 -6.5865 0.0000", "-7.6055 0.0000 0.0000"], "supercell_matrix": [[0, 2, 1], [0, 1, -1], [-4, -1, 0]], "nearest_image_Å": 13.2, "means_over_directions_in_r²SCAN": {"optical_permittivity": 4.02, "static_permittivity": 7.75, "mean_longitudinal_optical_phonon_meV": 130}, "masses_of_one_band_and_valley_in_HSE06": {"electron": {"density_of_states": 0.71, "harmonic_mean": 0.47}, "hole": {"density_of_states": 1.0, "harmonic_mean": 0.96}}}, "notes_on_the_results": {"notes_with_values_in_HSE06_unless_they_name_another_method": ["In O_N–P_Si(+1), P has left its site.", "O_N–P_Si(+1) is never the lowest charge (a negative U), by at least 0.24 eV: +2 and 0 are equal at 1.80 eV from the valence band's edge.", "In O_N–P_Si(0), P has left its site."]}, "run_times": ["HSE06 relaxation and search for lower electronic states in our DFT code, 3 runs (168 atoms): 16 to 21 s each on one H100.", "HSE06 in our DFT code: both charges' relaxations, the points of both curves, and the searches for lower electronic states (168 atoms): 132 s on one H100.", "HSE06 relaxation of the perfect supercell, and band edges in the primitive cell, in our DFT code (168 atoms): 12 s on one H200.", "HSE06 electron–phonon couplings with the band edges in our DFT code (168 atoms): 109 s on one H100.", "DD-r²SCAN in our DFT code: both charges' relaxations, the points of both curves, and the searches for lower electronic states (168 atoms): 181 s on one H100.", "DD-r²SCAN relaxation of the perfect supercell, and band edges in the primitive cell, in our DFT code (168 atoms): 16 s on one H200.", "HISS in our DFT code: both charges' relaxations, the points of both curves, and the searches for lower electronic states (168 atoms): 207 s on one H100.", "HISS relaxation of the perfect supercell, and band edges in the primitive cell, in our DFT code (168 atoms): 27 s on one H200.", "r²SCAN in our DFT code: both charges' relaxations, the points of both curves, and the searches for lower electronic states (168 atoms): 543 s on 32 vCPUs (AMD EPYC 9755).", "r²SCAN relaxation of the perfect supercell, and band edges in the primitive cell, in our DFT code (168 atoms): 9 s on 32 vCPUs (AMD EPYC)."]}